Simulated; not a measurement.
{"formula": "BaWO4", "space_group": "I4_1/a", "property": "Bader charges", "method": {"name": "r²SCAN, with Bader's analysis of the density", "program": "our DFT code", "known_error": "In our tests on over 100 crystals, our DFT code's and VASP's mean charges of an element differed by 0.01 e in the median, and by about 0.3 e at most, in perchlorates, where our DFT code's match a calculation with all the electrons."}, "notes": ["A Bader charge is not an oxidation state: in a salt it's usually smaller, and in an alloy it also counts how the atoms share the space.", "Our own script averages the atoms' charges, and gives any maximum of the density on a bond between two like atoms of a non-metal or metalloid to those atoms.", "The values leave out spin–orbit coupling.", "The remaining notes are on the crystal's structure and ground state.", "In a wide-gap oxide of Ti, V, Nb, Ta, Mo or W, the gap in r²SCAN is typically 0 to 15% below the measured edge of absorption, by our tests."], "values": {"mean_charges_e": {"Ba": 1.69, "W": 2.95, "O": -1.16}, "mean_basin_volumes_Å3": {"Ba": 23.9, "W": 10.9, "O": 16.6}}, "structure": {"origin_choice": 2, "cell": {"a": 5.644, "c": 12.687}, "sites": [["Ba", "4a", 0, 0.25, 0.125], ["W", "4b", 0, 0.25, 0.625], ["O", "16f", 0.125, 0.0196, 0.7036]], "relaxed_in": "r²SCAN", "starting_structure": "a calculated one from the Materials Project"}, "ground_state": {"method": "r²SCAN", "program": "our DFT code", "energy_above_hull_meV_per_atom": 0, "magnetic_order": "none"}, "run_times": {"this_property": ["Our DFT code, r²SCAN single point with Bader charges (12 atoms, 200 k-points): 18 s on 4 vCPUs (Intel Xeon)."]}}